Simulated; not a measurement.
{"title": "The residual resistivity of amorphous Ta24Ti36N40", "composition, at.%": {"Ta": 24.3, "Ti": 35.7, "N": 40.0}, "series": ["The residual resistivity of amorphous Ta–Ti–N with Ta:Ti about 2:3", "The residual resistivity of amorphous Ta–Ti–N with about 40 at.% N"], "method": "The Kubo–Greenwood formula, summed by our own script on the levels and velocities of plane-wave PAW DFT in VASP 6.6.1, in r²SCAN, PBEsol and LDA, all on structures that PBEsol relaxed at 520 eV on 2×2×2 k-points. Each method has one self-consistent run on each cell, on 8 other inequivalent k-points, at 400 eV, with a Gaussian smearing of 0.1 eV and the PBE PAW datasets N, Ti_pv and Ta. The runs have no spin, and no moments were tried. A periodic cell conducts perfectly by itself, so each one's conductivity, as a mean over directions, was summed with an added scattering rate η of 0.1 to 0.5 eV (a Lorentzian's half width), and fitted to 1/(ρ + aη) + cη. The result is the cells' mean ρ, and the extrapolation is our own. The atoms are at rest, so it leaves out phonons, as well as grain boundaries, surfaces, spin–orbit coupling and localisation beyond the cell.", "structures found by": "Three glasses of 140 atoms in a cube were quenched on the learned potential PET-MAD-XS, which has no spin, with every mass set to 40 u. Each random packing was held at 4200 K for 4 ps, cooled to 1260 K at a fixed volume, in 5 or 20 ps, and then further at zero pressure. The learned potential PET-MAD relaxed its atoms, and PBEsol then relaxed those and its volume. That is a far faster quench than any real one, and a deposited film may be less dense, differently ordered, partly crystalline or of several phases.", "our tests": "We haven't tested the size of the glass's cell, or the speed of its quench.", "lab check": "This method missed its lab check on glasses. r²SCAN (or PBEsol, for one with moments) was off by a factor of 1.5 on average, where our limit for passing is 1.35, against the measured resistivities of 14 amorphous alloys of transition metals with Si, Al or N. It was too low for 12 of them, and sevenfold too low for the richest in Si. It also put two of Ti with Si in the wrong order, among three pairs that differ only in composition. All were of two elements, only one had N, and none had Cu, Ru, Rh, Ir, B, C, O or two transition metals.", "results": {"r²SCAN": {"the residual resistivity, in µΩ·cm": 224, "the same from each cell alone, µΩ·cm": [222, 220, 229], "the same from η of 0.2 to 0.6 eV, µΩ·cm": 224, "states at the Fermi level, per eV and atom": 0.46}, "PBEsol": {"the residual resistivity, in µΩ·cm": 209, "the same from each cell alone, µΩ·cm": [207, 205, 214], "the same from η of 0.2 to 0.6 eV, µΩ·cm": 209, "states at the Fermi level, per eV and atom": 0.51}, "LDA": {"the residual resistivity, in µΩ·cm": 206, "the same from each cell alone, µΩ·cm": [206, 203, 210], "the same from η of 0.2 to 0.6 eV, µΩ·cm": 207, "states at the Fermi level, per eV and atom": 0.52}}, "the methods' range, as % of their mean": 8, "each element's rough share of the states at the Fermi level within the atoms' spheres, in r²SCAN, %": {"Ta": 36, "Ti": 58, "N": 7}, "the relaxed cells, in PBEsol": {"density, g/cm³": 9.04, "shortest and typical distance from an atom of the first element to the nearest of the second, Å": {"Ta–Ta": [2.57, 2.82], "Ta–Ti": [2.54, 2.78], "Ta–N": [1.96, 2.08], "Ti–Ti": [2.49, 2.75], "Ti–N": [1.87, 2.01], "N–N": [2.49, 2.72]}}, "the first cell": {"vectors, Å": [[11.931, 0.0, 0.0], [0.0, 11.931, 0.0], [0.0, 0.0, 11.931]], "atoms, Å": [["N", 2.04, 2.7, 8.31], ["N", 0.82, 0.29, 2.2], ["N", 0.16, 10.23, 7.5], ["N", 1.37, 4.81, 10.18], ["N", 9.04, 1.25, 4.93], ["N", 10.85, 5.94, 5.0], ["N", 4.67, 8.75, 4.01], ["N", 8.41, 9.31, 0.63], ["N", 2.06, 10.78, 11.82], ["N", 3.42, 2.07, 0.01], ["N", 8.63, 0.51, 7.76], ["N", 11.16, 10.29, 0.35], ["N", 10.82, 7.27, 2.04], ["N", 0.68, 0.82, 6.99], ["N", 4.09, 6.9, 0.79], ["N", 10.14, 3.34, 5.88], ["N", 1.07, 1.25, 10.35], ["N", 8.35, 8.44, 8.85], ["N", 6.08, 6.71, 2.96], ["N", 6.21, 10.66, 8.45], ["N", 10.71, 4.14, 0.13], ["N", 8.4, 8.68, 3.27], ["N", 3.9, 6.88, 6.25], ["N", 0.96, 9.47, 4.91], ["N", 4.28, 0.69, 8.47], ["N", 9.06, 6.51, 10.96], ["N", 3.71, 5.0, 8.19], ["N", 2.15, 10.65, 9.32], ["N", 10.24, 11.19, 9.61], ["N", 2.82, 9.09, 7.15], ["N", 8.1, 2.02, 2.65], ["N", 3.99, 2.65, 6.17], ["N", 6.05, 3.09, 8.45], ["N", 4.19, 4.88, 4.09], ["N", 6.43, 11.8, 2.6], ["N", 0.3, 8.76, 10.13], ["N", 1.34, 6.84, 7.87], ["N", 3.28, 11.03, 4.88], ["N", 7.6, 3.76, 5.75], ["N", 0.9, 4.41, 2.22], ["N", 10.74, 2.96, 9.65], ["N", 1.84, 4.5, 5.92], ["N", 10.79, 5.75, 8.98], ["N", 1.29, 6.9, 11.88], ["N", 9.64, 9.97, 7.21], ["N", 7.6, 4.8, 9.76], ["N", 2.04, 7.18, 3.82], ["N", 5.17, 11.47, 11.93], ["N", 6.4, 8.5, 6.4], ["N", 6.36, 0.87, 6.27], ["N", 9.65, 4.44, 2.47], ["N", 7.83, 6.18, 7.25], ["N", 2.22, 2.58, 3.67], ["N", 6.17, 4.68, 1.07], ["N", 6.02, 2.04, 0.08], ["N", 4.4, 8.85, 9.6], ["Ti", 6.86, 1.08, 4.19], ["Ti", 1.9, 7.64, 5.91], ["Ti", 11.69, 8.2, 0.12], ["Ti", 7.76, 10.45, 3.67], ["Ti", 0.35, 2.31, 2.99], ["Ti", 1.24, 8.93, 8.3], ["Ti", 8.45, 8.23, 6.77], ["Ti", 11.31, 5.36, 3.1], ["Ti", 1.72, 4.74, 8.13], ["Ti", 8.94, 5.35, 5.82], ["Ti", 5.73, 10.37, 10.43], ["Ti", 6.22, 8.59, 8.48], ["Ti", 9.08, 11.37, 5.85], ["Ti", 1.88, 0.78, 0.37], ["Ti", 0.59, 4.97, 0.28], ["Ti", 5.97, 6.57, 6.71], ["Ti", 6.57, 2.91, 1.9], ["Ti", 4.04, 6.87, 4.25], ["Ti", 1.97, 2.38, 6.13], ["Ti", 0.35, 11.03, 10.57], ["Ti", 4.6, 5.38, 2.05], ["Ti", 6.69, 8.07, 4.39], ["Ti", 3.77, 4.76, 6.13], ["Ti", 9.64, 4.5, 10.39], ["Ti", 4.97, 8.26, 2.04], ["Ti", 3.69, 10.43, 0.95], ["Ti", 1.6, 11.06, 6.14], ["Ti", 2.49, 9.16, 10.62], ["Ti", 7.64, 4.24, 7.9], ["Ti", 8.06, 8.35, 10.85], ["Ti", 10.87, 11.7, 7.76], ["Ti", 2.63, 9.42, 3.76], ["Ti", 8.68, 2.12, 6.61], ["Ti", 2.24, 3.01, 10.45], ["Ti", 2.15, 4.71, 3.84], ["Ti", 3.91, 10.44, 8.36], ["Ti", 9.09, 3.23, 4.06], ["Ti", 0.2, 2.02, 8.6], ["Ti", 4.64, 1.05, 10.67], ["Ti", 8.93, 6.51, 8.88], ["Ti", 4.41, 8.93, 6.01], ["Ti", 11.84, 4.31, 5.56], ["Ti", 7.54, 7.86, 1.73], ["Ti", 11.63, 2.48, 11.33], ["Ti", 0.55, 6.63, 9.8], ["Ti", 4.01, 2.78, 8.29], ["Ti", 10.49, 9.15, 8.92], ["Ti", 0.96, 10.21, 1.44], ["Ti", 2.25, 0.59, 8.6], ["Ti", 5.97, 2.79, 6.39], ["Ta", 2.31, 7.5, 1.65], ["Ta", 11.05, 0.4, 1.04], ["Ta", 5.0, 10.78, 3.71], ["Ta", 9.92, 9.61, 2.07], ["Ta", 7.16, 5.63, 11.54], ["Ta", 10.47, 3.99, 7.86], ["Ta", 2.54, 0.49, 3.38], ["Ta", 11.84, 11.12, 3.8], ["Ta", 6.45, 10.64, 6.31], ["Ta", 9.44, 0.53, 3.05], ["Ta", 4.75, 3.72, 11.75], ["Ta", 4.3, 2.77, 3.98], ["Ta", 5.4, 5.09, 9.34], ["Ta", 6.7, 10.48, 1.05], ["Ta", 3.0, 5.87, 11.22], ["Ta", 6.49, 0.87, 8.4], ["Ta", 2.57, 3.23, 1.55], ["Ta", 8.3, 10.58, 8.73], ["Ta", 9.34, 1.43, 9.52], ["Ta", 3.49, 7.22, 8.37], ["Ta", 4.8, 0.95, 1.55], ["Ta", 4.22, 0.5, 6.14], ["Ta", 11.2, 1.47, 5.52], ["Ta", 9.82, 5.94, 0.84], ["Ta", 11.29, 6.67, 7.0], ["Ta", 0.22, 8.21, 3.36], ["Ta", 5.14, 7.64, 11.09], ["Ta", 11.15, 9.22, 5.98], ["Ta", 7.08, 2.75, 10.43], ["Ta", 9.36, 2.84, 1.13], ["Ta", 9.27, 10.85, 11.41], ["Ta", 6.3, 4.83, 4.55], ["Ta", 9.73, 7.54, 4.3], ["Ta", 7.69, 5.3, 2.43]]}, "notes_on_the_results": {"doubts": ["A glass began to crystallise in its first quench, and was cooled again faster."]}, "run_times": ["melting and quenching, on the learned potential PET-MAD-XS, 3 runs (140 atoms): 821 to 1,059 s each on 4 vCPUs (Intel Xeon).", "relaxations with the learned potential PET-MAD, and not DFT, 3 runs (140 atoms): 27 to 32 s each on 4 vCPUs (Intel Xeon).", "PBEsol relaxation, in VASP, 3 runs (140 atoms): 2,345 to 3,063 s each on 32 vCPUs (AMD EPYC).", "r²SCAN single point with optical matrix elements, in VASP, 3 runs (140 atoms): 818 to 1,453 s each on 32 vCPUs (AMD EPYC, Intel Xeon).", "PBEsol single point with optical matrix elements, in VASP, 3 runs (140 atoms): 532 to 827 s each on 32 vCPUs (AMD EPYC, Intel Xeon).", "LDA single point with optical matrix elements, in VASP, 3 runs (140 atoms): 573 to 1,197 s each on 32 vCPUs (AMD EPYC, Intel Xeon)."]}